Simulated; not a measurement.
{"formula": "Al4C2SeS", "space_group": "I-4", "property": "band gap", "method": {"name": "HSE06, without phonons or spin–orbit coupling, but for the values that name the coupling", "program": "dft", "known_error": "In our tests on 150 semiconductors to which it gave 1 to 4 eV, HSE06 missed the measured gap by 0.3 eV on average, and was up to about 1 eV too narrow in ionic ones."}, "values": {"band_gap_eV": 2.28, "gap_type": "direct", "valence_top_at": "Γ", "conduction_bottom_at": "Γ", "least_direct_gap_eV": 2.28, "band_gap_with_spin_orbit_eV": 2.25}, "structure": {"cell": {"a": 5.099, "c": 9.741}, "sites": [["Al", "8g", 0.1685, 0.2448, 0.1273], ["C", "2a", 0, 0, 0], ["C", "2c", 0, 0.5, 0.25], ["Se", "2b", 0, 0, 0.5], ["S", "2d", 0, 0.5, 0.75]], "relaxed_in": "r²SCAN", "starting_structure": "a calculated one from the Open Quantum Materials Database"}, "ground_state": {"method": "r²SCAN", "program": "dft", "energy_above_hull_meV_per_atom": 7, "band_gap_eV": 1.87, "magnetic_order": "none"}, "notes_on_the_results": {"notes": ["The gap with spin–orbit coupling is HSE06's, less the 0.03 eV that the coupling takes from the gap in r²SCAN on this structure."]}, "run_times": {"this_property": ["HSE06 single point with band energies (8 atoms, 75 k-points, bands at 2 k-points): 14 s on 16 vCPUs (AMD EPYC).", "r²SCAN+SOC single point with band energies (8 atoms, 75 k-points, with a search for the band edges): 17 s on 16 vCPUs (AMD EPYC).", "Together these used 8.3 vCPU-minutes.", "Of these, the runs added for a study of the band edges with spin–orbit coupling used 4.5 vCPU-minutes."]}}